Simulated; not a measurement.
{"formula": "CsLiZn2H6", "space_group": "C2/c", "property": "relaxed structure and formation energy", "method": {"name": "r²SCAN", "program": "dft", "known_error": "On compounds other than oxides and halides in our tests, it missed measured formation enthalpies by 0.06 eV per atom and volumes by 1.6% on average. Its competing phases and elements may have used any of our builds. Put on one zero, their energies agreed within 0.13 meV per atom in nine of ten, but about one magnetic run in fifty ended in another state."}, "notes": ["A learned potential took the relaxation's first steps, and DFT finished it. No distortion of lower symmetry was looked for, except any that an order of spins or orbitals brings, so the crystal may be unstable against one.", "The hull is built from a list of measured and predicted phases of these elements, in the same method. Most of those were relaxed by a learned potential and then loosely by DFT, which in a few left the potential's cell as it was.", "The formation energy leaves out zero-point energy, which matters with so much hydrogen.", "A label such as H1 counts that element's sites, in the structure's order.", "The formation energy is relative to bcc Cs, bcc Li, hcp Zn and H₂ molecules.", "Our list of phases has no other structure of this formula, so none was compared.", "The gap in r²SCAN is typically 20 to 30% too narrow, by our tests."], "structure": {"cell": {"a": 9.942, "b": 13.39, "c": 5.11, "beta": 100.82}, "sites": [["Cs", "4e", 0, 0.205, 0.25], ["Li", "4e", 0, 0.5148, 0.25], ["Zn", "8f", 0.2472, 0.4319, 0.1185], ["H", "8f", 0.079, 0.4224, 0.057], ["H", "8f", 0.175, 0.1684, 0.7918], ["H", "8f", 0.2099, 0.0292, 0.1718]], "relaxed_in": "r²SCAN", "before_relaxation": {"source": "a calculated one from the Alexandria database", "space_group": "C2/c", "cell": {"a": 9.929, "b": 13.247, "c": 5.149, "beta": 101.29}, "sites": [["Cs", "4e", 0, 0.2037, 0.25], ["Li", "4e", 0, 0.5149, 0.25], ["Zn", "8f", 0.247, 0.4297, 0.1213], ["H", "8f", 0.0764, 0.4197, 0.0571], ["H", "8f", 0.173, 0.1723, 0.7883], ["H", "8f", 0.2095, 0.0291, 0.1674]]}}, "values": {"formation_energy_eV_per_atom": -0.207, "energy_above_hull_meV_per_atom": 14, "cohesive_energy_eV_per_atom": 2.13, "band_gap_eV": 3.84, "gap_is_direct": false, "least_direct_gap_eV": 4.12, "density_g_per_cm3": 2.75, "volume_Å3_per_atom": 16.7, "magnetic_order": "none", "dimensions_of_bonding": 3, "is_polar": false, "nearest_neighbours_Å": {"Zn–H": 1.57, "Li–H": 1.82, "Cs–H": 3.02}, "neighbours": {"Cs": "8 H (2 at 3.02, 2 at 3.21 and 4 at 3.22 Å)", "Li": "4 H (2 at 1.82 and 2 at 1.85 Å) [LiH₄, with angles of 90, 96, 125 and 128°]", "Zn": "4 H at 1.57 to 1.70 Å [ZnH₄ tetrahedron, angles 104 to 115°]", "H1": "1 Zn at 1.65 Å, 2 Li at 1.82 and 1.85 Å and 1 Cs at 3.22 Å", "H2": "1 Zn at 1.57 Å and 2 Cs at 3.02 and 3.21 Å", "H3": "2 Zn at 1.69 and 1.70 Å (136° apart) and 1 Cs at 3.22 Å"}, "shortest_distances_of_other_pairs_Å": {"Li–Li": 2.59, "Li–Zn": 2.89, "Zn–Zn": 3.14, "Cs–Zn": 3.87}, "lowest_mixture_of_other_formulas": [{"formula": "CsZnH3", "space_group": "P2_1/c", "share_of_atoms": 0.5, "formation_energy_eV_per_atom": -0.245, "structure_is_from": "Alexandria"}, {"formula": "Li2ZnH4", "space_group": "Pnma", "share_of_atoms": 0.35, "formation_energy_eV_per_atom": -0.282, "structure_is_by_analogy": true}, {"formula": "H2", "share_of_atoms": 0.1}, {"formula": "Zn", "share_of_atoms": 0.05}], "energy_above_that_mixture_meV_per_atom": 14}, "notes_on_the_results": {"notes": ["Through its 4 H, Li shares edges with 2 Li, and corners with 4 Zn. Through its 4 H, Zn shares corners with 2 Li and 2 Zn (Zn–H–Zn 136°). That count leaves out Cs.", "No moments survive from a start with parallel spins.", "The band gap is indirect, from Γ to the zone-boundary point k = (0, 1, 0). The least direct gap lies at a point near k = (0.13, 1, 0.01). Here k is in the reciprocal axes of the conventional cell."]}, "run_times": {"relaxation_and_ground_state": ["The learned potential PET-MAD, first guess at the structure, which DFT may not use (20 atoms): 18 s on 4 vCPUs (Intel Xeon).", "r²SCAN single point (20 atoms, 36 k-points, spin-polarised): 11 s on 4 vCPUs (AMD EPYC).", "r²SCAN single point (20 atoms, 135 k-points): 4 s on 16 vCPUs (AMD EPYC).", "r²SCAN relaxation (20 atoms, 36 k-points, 6 steps): 9 s on 16 vCPUs (AMD EPYC).", "r²SCAN single point with band energies, 2 runs (20 atoms, 36 k-points): 5 s (bands at 29 k-points) and 14 s (bands at 88 k-points) on 16 vCPUs (Intel Xeon).", "r²SCAN single point with band energies (20 atoms, 36 k-points, bands at 10 k-points): 6 s on 4 vCPUs (AMD EPYC).", "Together these used 11 vCPU-minutes."]}}